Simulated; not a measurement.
{"title": "Selective deposition: binding and first reactions of iPrOH [isopropanol] on bare Mo(110)", "notation": "A star marks what is bound to the surface.", "series": [{"series": "Selective deposition: iPrOH [isopropanol] on each surface", "what_changes": "the surface"}, {"series": "Selective deposition: each inhibitor on bare Mo(110)", "what_changes": "the inhibitor"}], "method": {"slab": "The slab was cut from the bulk crystal, with 4 atomic layers. The lowest 2 are held at the bulk's places. For this record DFT relaxed all but the 32 held atoms of the slab's 64 (Mo₆₄), in a periodic cell of 10.89 by 10.89 Å at 109° (1.12 nm²) that is 25 Å high.", "dft": "Plane-wave PAW DFT, with a cutoff of 540 eV (around which the plane waves fade out), a 3×3 mesh of k-points centred on Γ, Gaussian smearing of 0.2 eV and a dipole correction. Each gas is one molecule in a box, at the same cutoff. Structures were converged on r²SCAN+rVV10's own forces, to 0.03 eV/Å unless a doubt says otherwise, by our optimiser, in which a learned potential only chooses the next point. Each energy is then a single point with a search for lower electronic states, magnetic ones included. The values in optB88-vdW, rev-vdW-DF2 and RPBE are such single points on r²SCAN+rVV10's structures, and not those methods' own minima or saddles. RPBE has no dispersion term, so can put a state that dispersion binds, as it does a large adsorbed molecule, far too high.", "search_for_poses": "Poses of the whole molecule were proposed by the learned potential PET-MAD-S 1.6.0 and another learned potential, from 240 starts and by brief heating. DFT relaxed 6 of the lowest. The bound state is the lowest that stayed whole, of those and of the reactions' own starts, and a lower one may exist.", "search_for_reactions": "The sorts of reaction were chosen by rule, from the molecule's groups and the face's sites. Each was searched with the potential PET-MAD (PET-MAD-S 1.6, learned from r²SCAN without spin), with D3(BJ) added, from many docked starts at a few sites of each kind and from the lowest poses, by climbing from half-made bonds and by driving them. DFT followed the likeliest paths of the likeliest sorts, going by their tops and by how firmly their products are held. A product is its own path's, and a lower one may lie at another site. A saddle has a negative curvature in DFT, and was followed down on both sides. No barrier was searched for between the gas, the bound state and a path's own start. A lower path, or another reaction altogether, may exist.", "warnings": "The optimiser's points go through the program's interface for dynamics, which can warn of a trajectory's energy whenever the search jumps to an unrelated structure. A real change of electronic state at a given structure shows against its single point, and is then listed as a doubt.", "states": "All of these are r²SCAN+rVV10's, unless a key names another method. An atom's number is its place in the cell, and a bonded neighbour is any atom within about 1.3 times the sum of the covalent radii, which at a saddle can be a mere contact. Energies count from the surface before the step, with any arriving gas far away. An imaginary wavenumber is from DFT's curvature along a direction that the optimiser's model gave, so its size is a lower limit. Where a molecule has no bound empty level, its LUMO is a state of its box. A d band's centre is taken from 10 eV below the Fermi level to 5 eV above. The dipole is the whole cell's, and is positive where its positive end is on top. Lists of vibrations hold the other atoms still, and so can give a smaller imaginary one. Positions are those of the molecule and the atoms that hold it, with the vacuum along +z."}, "known_errors": ["This method's transition states missed our check against measurements: r²SCAN+rVV10 put 18 of 19, mostly of small molecules on silicon and metals, lower against the gas than experiments do, and was off by 0.38 eV on average (76% of their mean size, or 3.7 decades in a rate at 250 °C), and rev-vdW-DF2 by 0.30 eV (59%). A second check judged r²SCAN+rVV10's mean errors by pass marks that we fixed beforehand. Its measurements are mostly of small molecules, and its desorptions mostly of weakly bound ones, near 200 K. The 55 free-energy barriers to desorption from metals were 22% off, mostly too high, which passes, but is no better than guessing one value for all (rev-vdW-DF2 was 30% off, mostly too low, and misses). Without Au and Ag r²SCAN+rVV10's error is 32%, which would miss. The 31 on bare oxides and graphite were 18% off, which passes (rev-vdW-DF2 was 29% off, and misses). The 20 prefactors of desorption were 1.5 decades off, mostly too high, which only just passes, but is no better than guessing one value for all. The 16 free-energy barriers to a first reaction on metals were 26% off, mostly too low, which misses (rev-vdW-DF2 was 26% off, mostly too low, and misses). The 14 free-energy barriers to a layer's decomposition on metals were 51% off, mostly too high, which misses, and is no better than guessing one value for all (rev-vdW-DF2 was 50% off, and misses). The worst was four times too high, in a perfect layer that left its fragments no free site, and 3 more layers gave no value. The 10 chances that a precursor reacts at a collision were 4.2 decades off, too high in 8, which misses, and is no better than guessing one value for all (rev-vdW-DF2 was 4.0 decades off, too high in 8, and misses). About half of those references are our estimates from the dose that saturates a face, whereas the calculation is for its best site. The 12 chances that H₂ or CH₄ reacts at a collision with a metal were 1.6 decades off, too high in 12, which passes (rev-vdW-DF2 was 1.0 decades off, too high in 10, and passes). The 43 full layers' densities were 27% off, which misses. On metals the outcome was right for 42 of 43 molecules that react on heating, and 18 of 27 that leave whole, which misses. Another 5 of its slowest cases hadn't ended. No rate was checked for a precursor of Mo, Ru or Hf, on a native oxide, or for any precursor on a layer.", "In r²SCAN+rVV10, 39 bound states moved by 0.02 eV on average (1% of the binding), and by 0.2 eV at most. The tops of 34 fastest reactions moved by 0.11 eV (11% of the barrier): four were lower by 0.1 to 0.5 eV, and three were higher, the worst by 0.8 and 1.2 eV. Once a slower reaction's top fell by 0.5 eV, which made it the fastest. Both searches share their potentials and their rules for sites, so they can miss the same path.", "Outside the rates, energies are electronic ones, extrapolated to no smearing, with no zero-point, thermal or entropy terms and no spin–orbit coupling. They hold for this slab and coverage, and the slab's size wasn't varied for this case.", "The face is one ideal slab, without steps, defects or impurities other than any that its description names, and it carries one such molecule in each cell.", "These are calculated steps on ideal slabs, and no forecast of whether or where a film grows, even where the methods agree. A rule that we built on such steps called 22 of 50 published cases of selective deposition rightly (44%), where always saying “no selectivity” gets 25."], "binding": {"value": {"quantity": "adsorption energy, which is negative where it binds. With its sign turned it's the barrier to desorption, if none lies in the way of adsorption", "eV": {"r²SCAN+rVV10": -1.21, "optB88-vdW": -1.08, "rev-vdW-DF2": -1.03, "RPBE": -0.13}, "agreement": "The slab's 3 methods with dispersion agree on the sign, and span 0.18 eV, or 15% of r²SCAN+rVV10's value. RPBE, without dispersion, has the same sign as r²SCAN+rVV10."}, "relaxed_poses_above_the_lowest_in_r²SCAN+rVV10_eV": "0.00, 0.00, 0.07, 0.09, 0.13, 0.14. These are the relaxations' own energies, before any search for a lower magnetic state.", "held_by": "2 bonds between its O and the face's Mo", "shortest_distances_Å": {"its O to the face's Mo": 2.34}, "its_most_stretched_bond": "C–O, by 4%", "states": {"the surface alone": {"bonded_neighbours_Å": {"Mo52": "10 Mo at 2.65 to 3.14", "Mo56": "10 Mo at 2.65 to 3.14"}, "bader_charges_e": {"Mo52": -0.07, "Mo56": -0.07}, "work_function_eV": 4.74, "d_band_centres_from_the_fermi_level_eV": {"Mo52": -0.34, "Mo56": -0.34}, "dipole_e_Å": 0.08}, "the free molecule": {"bonded_neighbours_Å": {"O68": "H76 0.96, C66 1.43"}, "bader_charges_e": {"O68": -1.11}, "homo_lumo_gap_eV": {"r²SCAN+rVV10": 6.31}}, "the bound molecule": {"bonded_neighbours_Å": {"Mo52": "O68 2.34, 10 Mo at 2.67 to 3.18", "Mo56": "O68 2.38, 10 Mo at 2.67 to 3.18", "O68": "H76 0.97, C66 1.49, Mo52 2.34, Mo56 2.38"}, "bader_charges_e": {"Mo52": 0.1, "Mo56": 0.09, "O68": -1.18, "sum over the atoms from the gas": -0.04}, "work_function_eV": 3.71, "dipole_e_Å": 0.71}}, "vibrations": {"method": "r²SCAN+rVV10, harmonic, with imaginary wavenumbers written as negative", "moving_atoms": "C3H8O", "zero_point_energy_less_the_reactants_eV": 0.02, "wavenumbers_per_cm": [3560, 3106, 3101, 3088, 3085, 3012, 3008, 2966, 1490, 1484, 1469, 1464, 1407, 1391, 1354, 1339, 1245, 1163, 1152, 1042, 941, 928, 895, 760, 537, 496, 438, 378, 281, 226, 201, 144, 131, 47, 43, 36]}, "positions_Å": "Mo52 11.79 12.87 12.64; Mo56 14.53 12.79 12.64; C65 11.84 12.14 16.50; C66 13.09 11.90 15.70; C67 14.38 12.03 16.47; O68 13.12 12.86 14.57; H69 11.85 13.13 16.96; H70 10.95 12.07 15.86; H71 11.76 11.40 17.29; H72 13.05 10.93 15.19; H73 15.24 11.87 15.81; H74 14.47 13.02 16.93; H75 14.41 11.29 17.27; H76 13.05 13.77 14.91"}, "reactions": [{"sort": "scission of its O–H bond", "equation": "iPrOH → OiPr* + H*, by O–H scission", "reacting_bonds": {"where_the_path's_search_began": "with the molecule's H brought to a Mo atom bonded to ten Mo, and its O to a Mo atom bonded to ten Mo", "bonds_to_break": ["O68–H76"], "pairs_that_the_search_drew_together": ["H76–Mo56", "O68–Mo53"]}, "outcome": "One saddle was found on the path.", "values": [{"quantity": "barrier, from the bound molecule to the highest saddle", "eV": {"r²SCAN+rVV10": 0.3, "optB88-vdW": 0.31, "rev-vdW-DF2": 0.28, "RPBE": 0.38}, "agreement": "The slab's 3 methods with dispersion span 0.03 eV, or 10% of r²SCAN+rVV10's value."}, {"quantity": "energy of the highest saddle, from the reactants apart", "eV": {"r²SCAN+rVV10": -0.91, "optB88-vdW": -0.77, "rev-vdW-DF2": -0.75, "RPBE": 0.25}, "agreement": "The slab's 3 methods with dispersion agree on the sign, and span 0.16 eV, or 18% of r²SCAN+rVV10's value. RPBE, without dispersion, has the opposite sign to r²SCAN+rVV10."}, {"quantity": "reaction energy with all the products on the surface, from the reactants apart", "eV": {"r²SCAN+rVV10": -2.86, "optB88-vdW": -2.63, "rev-vdW-DF2": -2.57, "RPBE": -1.4}, "agreement": "The slab's 3 methods with dispersion agree on the sign, and span 0.29 eV, or 10% of r²SCAN+rVV10's value. RPBE, without dispersion, has the same sign as r²SCAN+rVV10."}], "states": [{"state": "the path's start", "is": "a minimum", "energy_eV": -1.11, "lengths_Å": {"O68–H76": 0.98, "H76–Mo56": 2.67, "O68–Mo53": 2.4}, "bonded_neighbours_Å": {"Mo53": "O68 2.40, 10 Mo at 2.67 to 3.18", "Mo56": "O68 2.38, 10 Mo at 2.66 to 3.18", "O68": "H76 0.98, C66 1.49, Mo56 2.38, Mo53 2.40", "H76": "O68 0.98"}, "bader_charges_e": {"Mo53": 0.09, "Mo56": 0.09, "O68": -1.18, "H76": 0.58, "sum over the atoms from the gas": -0.08}, "work_function_eV": 3.66, "dipole_e_Å": 0.74, "other_bonds_since_the_reactants": "Mo56–O68 formed"}, {"state": "the saddle", "is": "a saddle", "energy_eV": -0.91, "lengths_Å": {"O68–H76": 1.18, "H76–Mo56": 2.15, "O68–Mo53": 2.25}, "imaginary_wavenumber_per_cm": 1099, "bonded_neighbours_Å": {"Mo53": "O68 2.25, 10 Mo at 2.66 to 3.18", "Mo56": "H76 2.15, O68 2.30, 10 Mo at 2.66 to 3.21", "O68": "H76 1.18, C66 1.47, Mo53 2.25, Mo56 2.30", "H76": "O68 1.18, Mo56 2.15"}, "bader_charges_e": {"Mo53": 0.17, "Mo56": 0.12, "O68": -1.15, "H76": 0.2, "sum over the atoms from the gas": -0.4}, "work_function_eV": 3.96, "dipole_e_Å": 0.55}, {"state": "the path's end", "is": "a minimum", "energy_eV": -2.86, "lengths_Å": {"O68–H76": 2.78, "H76–Mo56": 2.05, "O68–Mo53": 2.22}, "bonded_neighbours_Å": {"Mo53": "O68 2.22, 10 Mo at 2.63 to 3.16", "Mo56": "H76 2.05, O68 2.13, 10 Mo at 2.65 to 3.16", "O68": "C66 1.47, Mo56 2.13, Mo52 2.20, Mo53 2.22", "H76": "Mo60 1.90, Mo57 2.04, Mo56 2.05"}, "bader_charges_e": {"Mo53": 0.19, "Mo56": 0.35, "O68": -1.19, "H76": -0.49, "sum over the atoms from the gas": -1.14}, "work_function_eV": 4.0, "dipole_e_Å": 0.52, "other_bonds_since_the_reactants": "Mo52–O68, Mo56–O68, Mo57–H76 and Mo60–H76 formed"}], "vibrations_at_its_top": {"method": "r²SCAN+rVV10, harmonic, with imaginary wavenumbers written as negative", "moving_atoms": "C3H8O", "zero_point_energy_less_the_reactants_eV": -0.17, "wavenumbers_per_cm": [3105, 3093, 3087, 3060, 3016, 3011, 2986, 1490, 1477, 1464, 1461, 1399, 1383, 1359, 1349, 1308, 1184, 1153, 1096, 937, 930, 900, 826, 780, 507, 438, 392, 306, 248, 228, 174, 139, 62, 38, 24, -1104]}, "positions_Å": {"the saddle": "Mo53 6.30 5.15 12.66; Mo56 7.29 2.54 12.60; C65 5.57 3.22 15.98; C66 6.91 3.88 15.81; C67 7.01 5.25 16.43; O68 7.21 4.01 14.37; H69 4.77 3.85 15.58; H70 5.54 2.25 15.46; H71 5.37 3.04 17.04; H72 7.71 3.22 16.19; H73 7.99 5.70 16.24; H74 6.24 5.91 16.00; H75 6.85 5.19 17.50; H76 8.31 3.74 14.06", "the path's end": "Mo52 4.53 2.59 12.64; Mo53 6.28 5.17 12.64; Mo56 7.31 2.53 12.64; Mo57 9.07 5.15 12.59; Mo60 10.00 2.56 12.60; C65 4.63 3.33 16.02; C66 6.05 3.39 15.50; C67 6.83 4.56 16.03; O68 6.00 3.47 14.03; H69 4.10 4.25 15.77; H70 4.09 2.49 15.58; H71 4.63 3.21 17.10; H72 6.57 2.44 15.71; H73 7.84 4.58 15.63; H74 6.33 5.50 15.77; H75 6.89 4.50 17.12; H76 8.76 3.48 13.72"}}, {"sort": "scission of one of its C–H bonds", "equation": "iPrOH → C₃H₇O* + H*, by C–H scission", "reacting_bonds": {"where_the_path's_search_began": "at a C bonded to one C and three H, with the molecule's H brought to a Mo atom bonded to ten Mo, and its C to a Mo atom bonded to ten Mo", "bonds_to_break": ["C65–H69"], "pairs_that_the_search_drew_together": ["H69–Mo52", "C65–Mo64"]}, "outcome": "One saddle was found on the path. The product has a lower form, which a learned potential found and DFT relaxed, and the way to it wasn't calculated. The reaction energy is that form's.", "values": [{"quantity": "barrier, from the bound molecule to the highest saddle", "eV": {"r²SCAN+rVV10": 0.69, "optB88-vdW": 0.78, "rev-vdW-DF2": 0.69, "RPBE": 0.94}, "agreement": "The slab's 3 methods with dispersion span 0.09 eV, or 13% of r²SCAN+rVV10's value."}, {"quantity": "energy of the highest saddle, from the reactants apart", "eV": {"r²SCAN+rVV10": -0.51, "optB88-vdW": -0.3, "rev-vdW-DF2": -0.34, "RPBE": 0.81}, "agreement": "The slab's 3 methods with dispersion agree on the sign, and span 0.21 eV, or 41% of r²SCAN+rVV10's value. RPBE, without dispersion, has the opposite sign to r²SCAN+rVV10."}, {"quantity": "reaction energy with all the products on the surface, from the reactants apart", "eV": {"r²SCAN+rVV10": -1.85, "optB88-vdW": -1.52, "rev-vdW-DF2": -1.56, "RPBE": -0.28}, "agreement": "The slab's 3 methods with dispersion agree on the sign, and span 0.33 eV, or 18% of r²SCAN+rVV10's value. RPBE, without dispersion, has the same sign as r²SCAN+rVV10."}], "states": [{"state": "the saddle", "is": "a saddle", "energy_eV": -0.51, "lengths_Å": {"C65–H69": 1.53, "H69–Mo52": 2.2, "C65–Mo64": 2.41}, "imaginary_wavenumber_per_cm": 1056, "bonded_neighbours_Å": {"Mo52": "10 Mo at 2.64 to 3.19", "Mo64": "H69 1.87, C65 2.41, 10 Mo at 2.68 to 3.16", "C65": "H71 1.09, H70 1.10, C66 1.49, Mo64 2.41", "H69": "Mo64 1.87"}, "bader_charges_e": {"Mo52": 0.03, "Mo64": 0.22, "C65": -0.23, "H69": -0.2, "sum over the atoms from the gas": -0.48}, "work_function_eV": 3.71, "dipole_e_Å": 0.7, "other_bonds_since_the_reactants": "Mo59–O68 and Mo63–O68 formed"}, {"state": "the settled product", "bonded_neighbours_Å": {"Mo52": "H69 1.92, 10 Mo at 2.65 to 3.17", "Mo64": "H69 2.03, C65 2.31, 10 Mo at 2.67 to 3.18", "C65": "H71 1.09, H70 1.13, C66 1.51, Mo64 2.31, Mo60 2.47", "H69": "Mo52 1.92, Mo49 2.02, Mo64 2.03"}, "bader_charges_e": {"Mo52": 0.11, "Mo64": 0.34, "C65": -0.38, "H69": -0.5}, "work_function_eV": 3.78, "dipole_e_Å": 0.66}]}], "rates": {"about": "Rates are by transition-state theory, from each named method's energies on r²SCAN+rVV10's structures, with a value for each temperature. The spread is the range of the methods' logarithms. rev-vdW-DF2 and optB88-vdW are close kin, so their agreement shows little. Gases are ideal, with their translation, rigid rotation, symmetry number and spin. Calculated vibrations are r²SCAN+rVV10's harmonic ones, of the whole molecule and of the surface's light atoms that it engages. A small imaginary one counts as real, and any under 50 cm⁻¹ is raised to that. Estimated vibrations come from a rule of ours, which turns a gas's rigid motions into soft vibrations and is fitted to calculated ones, so their prefactors are only typical ones. On 919 calculated states, most of them outside that fit, it misses the free energy's thermal part by 12% on average (about 13-fold in a rate at 280 °C), and by far more with bulky ligands, so it's shifted to match a like calculated state where there is one. Every site is taken to cover 0.2 nm², to match the calculated one, to ignore its neighbours and to trap each molecule that strikes it while it's empty. Desorption follows from that by detailed balance. “At once” marks a constant over kT/h, about 10¹³ s⁻¹, where this theory fails and no spread is given. A reaction's rate is how fast an unreacted site is converted for good, if that were its only reaction. A product can fall back until its by-product leaves, or until a further step uses it up, which is assumed to take a second. Only the time that a site spends unreacted is counted, so a rate can exceed that step's. An H atom that splits off an arriving molecule on a metal is assumed not to return. The rate includes the wait for a molecule, so it can't exceed the collisions, and methods that all reach that limit may still differ on the barrier. Tunnelling, other conformers and a weakly bound molecule's free gliding are left out, so the spread isn't the whole error. These are single steps on an ideal face, and not rates of growth.", "celsius": [150, 250, 350, 450], "gas_pressure_Pa": 10, "log10_collisions_with_a_site_per_second": [4.5, 4.5, 4.4, 4.4], "the_whole_molecule": {"vibrations": "calculated", "entropy_of_adsorption_J_per_mol_K_at_250_C_and_1_bar": -164, "desorption": {"log10_prefactor_per_second_at_250_C": 16.8, "arrhenius_activation_energy_eV_at_250_C": {"r²SCAN+rVV10": 1.12, "rev-vdW-DF2": 0.94, "optB88-vdW": 0.99}, "log10_rate_constant_per_second": {"r²SCAN+rVV10": [3.5, 6.1, 7.8, 9.0], "rev-vdW-DF2": [5.6, 7.8, 9.2, 10.2], "optB88-vdW": [5.0, 7.3, 8.8, 9.9], "spread": [2.1, 1.7, 1.4, 1.2]}}, "log10_share_of_sites_taken_if_it_did_not_react": {"r²SCAN+rVV10": [0.0, -1.6, -3.4, -4.6], "rev-vdW-DF2": [-1.1, -3.3, -4.8, -5.8], "optB88-vdW": [-0.6, -2.8, -4.4, -5.5], "spread": [1.1, 1.7, 1.4, 1.2]}}, "reactions": [{"equation": "iPrOH → OiPr* + H*, by O–H scission", "vibrations": "calculated", "over_its_transition_state_from_the_bound_molecule": {"log10_prefactor_per_second_at_250_C": 13.0, "arrhenius_activation_energy_eV_at_250_C": {"r²SCAN+rVV10": 0.14, "rev-vdW-DF2": 0.12, "optB88-vdW": 0.15}, "log10_rate_constant_per_second": {"r²SCAN+rVV10": [11.3, 11.6, 11.8, 12.0], "rev-vdW-DF2": [11.5, 11.8, 12.0, 12.1], "optB88-vdW": [11.2, 11.5, 11.7, 11.9], "spread": [0.3, 0.3, 0.3, 0.2]}}, "log10_reverse_rate_constant_per_second": {"r²SCAN+rVV10": [-9.3, -4.9, -1.9, 0.2], "rev-vdW-DF2": [-7.7, -3.6, -0.8, 1.2], "optB88-vdW": [-8.2, -4.0, -1.2, 0.9], "spread": [1.6, 1.3, 1.1, 1.0]}, "log10_chance_that_a_colliding_molecule_reacts_before_it_leaves": {"r²SCAN+rVV10": [0.0, 0.0, 0.0, 0.0], "rev-vdW-DF2": [0.0, 0.0, 0.0, 0.0], "optB88-vdW": [0.0, 0.0, 0.0, 0.0], "spread": [0.0, 0.0, 0.0, 0.0]}, "log10_rate_per_site_per_second_if_it_were_the_only_reaction": {"r²SCAN+rVV10": [4.5, 4.5, 4.4, 4.4], "rev-vdW-DF2": [4.5, 4.5, 4.4, 4.4], "optB88-vdW": [4.5, 4.5, 4.4, 4.4], "spread": [0.0, 0.0, 0.0, 0.0]}}, {"equation": "iPrOH → C₃H₇O* + H*, by C–H scission", "note": "By r²SCAN+rVV10 at 350 °C its H could return within a second, so its rate holds only if that H is carried off.", "vibrations": "calculated and estimated", "over_its_transition_state_from_the_bound_molecule": {"log10_prefactor_per_second_at_250_C": 13.0, "log10_rate_constant_per_second": {"r²SCAN+rVV10": [6.6, 7.8, 8.6, 9.2], "rev-vdW-DF2": [6.6, 7.8, 8.7, 9.3], "optB88-vdW": [5.6, 7.0, 7.9, 8.6], "spread": [1.0, 0.8, 0.8, 0.7]}}, "log10_rate_per_site_per_second_if_it_were_the_only_reaction": {"r²SCAN+rVV10": [4.5, 4.5, 4.4, 4.2], "rev-vdW-DF2": [4.5, 4.2, 3.8, 3.4], "optB88-vdW": [4.4, 4.0, 3.5, 3.1], "spread": [0.1, 0.5, 0.9, 1.1]}}]}, "run_times": ["placing of the adsorbate's starts, by geometry alone: 3 s on 4 vCPUs (AMD EPYC).", "relaxations with a learned potential, and not DFT, 2 runs (76 atoms): 1 to 25 s each on one shared H100.", "anneals by molecular dynamics, and relaxations with a learned potential, and not DFT, 3 runs (76 atoms): 28 to 47 s each on one shared H100.", "search for poses with the learned potential PET-MAD-S 1.6.0 and D3 (76 atoms): 690 s on 16 vCPUs (AMD EPYC).", "r²SCAN+rVV10 relaxation, with the learned potential PET-MAD choosing the steps, 9 runs (64 to 76 atoms): 103 to 609 s each on 16 vCPUs (AMD EPYC).", "r²SCAN+rVV10 single point, with a search for lower electronic states, 10 runs (64 to 76 atoms): 502 to 973 s each on 16 vCPUs (AMD EPYC).", "r²SCAN+rVV10 relaxation of a molecule in the DFT code, with the learned potential PET-MAD choosing the steps (12 atoms): 23 s on 8 vCPUs (AMD EPYC).", "r²SCAN+rVV10 single point of a molecule in the DFT code, with a search for lower electronic states (12 atoms): 27 s on 8 vCPUs (AMD EPYC).", "search for the step's paths with the learned potential PET-MAD and D3(BJ), 2 runs (76 atoms): 2,376 to 2,530 s each on 16 vCPUs (AMD EPYC).", "r²SCAN+rVV10 search for saddles and their ends in the DFT code, with the learned potential PET-MAD choosing the steps, 2 runs (76 atoms): 3,131 to 3,218 s each on 16 vCPUs (AMD EPYC).", "rev-vdW-DF2 single point of a molecule in the DFT code, with a search for lower electronic states (12 atoms): 20 s on 8 vCPUs (AMD EPYC).", "optB88-vdW single point of a molecule in the DFT code, with a search for lower electronic states (12 atoms): 20 s on 8 vCPUs (AMD EPYC).", "RPBE single point of a molecule in the DFT code, with a search for lower electronic states (12 atoms): 10 s on 8 vCPUs (AMD EPYC).", "rev-vdW-DF2 single point, with a search for lower electronic states, 3 runs (64 to 76 atoms): 249 to 315 s each on 16 vCPUs (AMD EPYC).", "optB88-vdW single point, with a search for lower electronic states, 3 runs (64 to 76 atoms): 278 to 322 s each on 16 vCPUs (AMD EPYC).", "RPBE single point, with a search for lower electronic states, 3 runs (64 to 76 atoms): 255 to 319 s each on 16 vCPUs (AMD EPYC).", "rev-vdW-DF2 single points on 3 structures in the DFT code, with a search for lower electronic states, 2 runs (76 atoms): 866 to 962 s each on 16 vCPUs (AMD EPYC).", "optB88-vdW single points on 3 structures in the DFT code, with a search for lower electronic states, 2 runs (76 atoms): 864 to 993 s each on 16 vCPUs (AMD EPYC).", "RPBE single points on 3 structures in the DFT code, with a search for lower electronic states, 2 runs (76 atoms): 748 to 796 s each on 16 vCPUs (AMD EPYC).", "r²SCAN+rVV10 force constants by finite differences in the DFT code, 3 runs (76 atoms): 2,863 to 3,133 s each on 16 vCPUs (AMD EPYC).", "r²SCAN+rVV10 force constants by finite differences in the DFT code (12 atoms): 275 s on 8 vCPUs (AMD EPYC)."]}